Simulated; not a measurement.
{"material": "amorphous SiO₂/largely crystalline HfO₂ with an oxide layer of 75% Pa and 25% V", "family": "dipole layers between amorphous silica and largely crystalline hafnia", "design": {"dopant": "V", "codopant": "Pa", "share": 75}, "added_cations_1e14_per_cm2": {"Pa": 5.44, "V": 1.81}, "method": "Learned potentials made this structure. NEP89 quenched the two films, and PET-MAD relaxed them, and then, with every mass set to 25 u, melted the middle of the stack at 5000 K, held it at 3200 K for 4.5 ps, cooled it to 1400 K in 9 ps and then to 100 K, and relaxed it. r²SCAN at 500 eV (PAW, Γ point, dipole correction) then relaxed it for up to 12 steps, towards 0.12 eV/Å. Atoms tagged 0 stayed where the potentials put them, and those tagged 2 moved as one body. The undoped stacks' and crystalline oxides' values were calculated beforehand in the DFT code, with the same PAW files. A threshold shift is the vacuum step of a blank, which is the same stack with a layer of HfO₂, less this stack's.", "check_against_measurements": "This method missed its check: for six elements, differences between mean shifts were 0.32 V off, where 0.25 was allowed and predicting no change gives 0.44. That supports a large change's direction, and not its size. The other quantities are unchecked. No measured shift was compared for Pa. No measured shift was compared for V.", "limits": "There is no silicon channel, gate metal or fixed charge, and the layer was put at the interface by hand. The potentials have no explicit long-range electrostatics. PET-MAD's energies favour large dipoles more than r²SCAN's do, so it probably exaggerates differences between layers. The slab's free faces can set its gap. The melt's height is fixed by an assumed volume for each oxide, which the added thickness mostly repeats.", "note": "This is one small glass. Its step scatters from glass to glass by 0.6 to 1.2 V, depending on the layer, so only the mean of many is a prediction. A state's shares are as the DFT code divides it among the atoms, and another division would give other shares.", "zero_of_the_shifts": "The blank only adds HfO₂ to HfO₂, which should shift nothing, yet its vacuum step lies 0.26 ± 0.05 V from that of the stack with no layer, for an unknown cause. So the zero of these shifts is unsure by about that much, and those from the blank were mostly more negative than the measured ones.", "threshold_shift_of_all_cells_V": {"mean": -0.267, "standard_error": 0.06, "cells": 127, "mean_from_the_stack_with_no_layer": -0.001}, "r2SCAN": {"vacuum_step_hafnia_less_silica_eV": -1.395, "slab_gap_eV": 2.085, "highest_filled_state_shares": {"O": 0.94, "Si": 0.0, "Hf": 0.04, "Pa": 0.02, "V": 0.0}, "lowest_empty_state_shares": {"O": 0.25, "Si": 0.0, "Hf": 0.03, "Pa": 0.03, "V": 0.69}, "threshold_shift_V": 0.105, "largest_force_left_eV_per_angstrom": 0.237, "dopants": {"Pa": {"effective_coordination_number": 5.52, "oxygen_bond_angstrom": 2.183, "share_of_its_oxygens_on_Si": 0.42, "share_of_its_oxygens_on_Hf": 0.55}, "V": {"effective_coordination_number": 4.09, "oxygen_bond_angstrom": 1.739, "share_of_its_oxygens_on_Si": 0.11, "share_of_its_oxygens_on_Hf": 0.67}}, "Si_O_Si_bridges": 39, "oxygens_on_one_Si": 18, "O_O_bonds": 0}, "structure_from_the_learned_potentials": {"cell_angstrom": [10.5, 10.5, 29.0], "elements": "O O O Si O Si Si Si Si O O O Si O O Si O O Si O Si O O Si O Si O Si O Si O O O O O Si O O Si O Si O O O O O O Si O O O O O O O Si O Si Si Si Si O Si O O O O O Si O O O O Hf O Hf Hf O O O O O O O O O Hf Hf O O O Hf O Hf O O O O Hf O Hf O O O Hf O Hf Hf O O O O Hf Hf Hf O Hf Hf O Hf O O O Hf Hf Hf O O O Hf O Hf O O O O O O O O Hf O O O O O O O O O O O Pa Pa Pa O V O V Pa Pa Pa O O O O O O O O O O", "tags": "1010011110010111110000110000100011111101010100100001000111101011010101002212212212222111212111222221221121112122122111121111221212211121211112221111111111111111111111111111", "positions_angstrom": [[3.714, 3.302, 12.083], [8.64, 5.703, 7.297], [2.443, 9.867, 8.804], [5.654, 4.928, 6.487], [6.681, 10.021, 8.597], [6.132, 1.023, 8.862], [8.573, 5.395, 11.14], [0.206, 7.744, 11.238], [1.567, 4.771, 9.033], [6.353, 4.644, 7.934], [8.553, 8.902, 7.179], [9.899, 6.347, 11.069], [1.719, 0.686, 8.278], [9.418, 0.752, 13.478], [7.28, 6.33, 11.487], [8.448, 0.971, 10.361], [4.937, 1.059, 9.975], [7.622, 0.213, 11.564], [2.967, 1.622, 5.709], [2.766, 3.223, 5.398], [8.082, 9.222, 8.676], [2.188, 3.916, 7.767], [7.889, 7.975, 9.638], [0.598, 2.416, 10.669], [8.873, 7.211, 5.15], [7.969, 4.474, 8.144], [9.904, 9.843, 5.138], [2.728, 4.519, 6.352], [8.658, 4.509, 12.498], [0.227, 0.651, 5.679], [0.451, 7.987, 6.52], [4.494, 1.259, 5.216], [4.008, 5.926, 14.872], [9.068, 10.342, 9.355], [8.344, 4.624, 9.719], [2.4, 8.32, 9.154], [1.363, 1.518, 9.58], [3.423, 7.981, 10.357], [8.563, 2.838, 5.756], [5.262, 1.187, 12.787], [8.208, 5.837, 5.726], [7.344, 1.85, 9.546], [2.876, 1.287, 7.303], [3.842, 3.241, 15.001], [8.455, 3.114, 7.37], [5.592, 3.574, 5.622], [4.673, 5.814, 11.907], [9.53, 8.482, 5.966], [0.432, 0.506, 7.295], [6.58, 5.996, 5.679], [1.726, 0.815, 5.017], [2.756, 5.249, 10.014], [4.114, 5.325, 6.613], [0.811, 6.047, 8.306], [7.326, 1.817, 5.341], [3.762, 8.766, 11.726], [0.942, 8.077, 9.843], [4.783, 0.441, 11.456], [2.593, 10.036, 15.878], [1.43, 6.865, 7.054], [5.567, 5.87, 15.311], [1.761, 5.754, 5.903], [8.068, 4.454, 14.024], [0.582, 3.892, 9.975], [8.563, 4.352, 5.07], [1.151, 7.856, 12.561], [5.712, 1.647, 7.454], [3.243, 10.36, 11.738], [5.797, 2.002, 5.884], [6.445, 7.02, 18.228], [2.737, 7.598, 7.684], [9.898, 2.016, 5.375], [8.364, 2.947, 22.17], [9.838, 9.946, 23.554], [0.574, 7.858, 15.13], [9.84, 2.946, 23.554], [2.001, 8.196, 22.451], [7.088, 8.321, 20.393], [0.634, 4.694, 23.922], [3.114, 6.446, 22.167], [7.181, 1.178, 20.365], [5.835, 6.448, 21.973], [8.693, 1.198, 23.983], [3.442, 4.696, 23.981], [8.362, 6.449, 22.171], [8.932, 7.384, 16.764], [5.7, 2.959, 19.82], [4.559, 7.884, 17.486], [0.633, 8.197, 23.925], [4.082, 2.762, 17.79], [5.834, 9.946, 21.973], [2.341, 6.985, 14.179], [4.505, 4.59, 19.701], [0.669, 6.478, 19.742], [0.587, 2.946, 21.966], [5.882, 1.196, 23.93], [3.116, 2.946, 22.166], [8.693, 8.198, 23.983], [4.588, 2.945, 23.557], [1.798, 1.151, 20.188], [7.251, 1.198, 22.458], [3.441, 1.197, 23.98], [1.35, 3.287, 17.811], [6.952, 9.966, 18.292], [7.253, 4.697, 22.457], [6.901, 5.654, 14.364], [5.62, 6.179, 19.921], [5.052, 1.095, 17.312], [0.585, 9.945, 21.968], [9.238, 1.954, 16.864], [0.585, 6.447, 21.968], [8.694, 4.699, 23.982], [8.116, 8.165, 18.671], [7.249, 8.198, 22.46], [2.003, 4.695, 22.451], [6.738, 9.191, 13.695], [10.354, 3.444, 16.356], [7.725, 8.003, 15.157], [4.586, 8.034, 19.678], [4.585, 9.946, 23.558], [2.192, 5.39, 12.949], [1.763, 10.373, 14.491], [1.526, 4.745, 20.294], [8.282, 1.228, 18.529], [2.002, 1.197, 22.451], [9.838, 6.447, 23.554], [1.719, 8.148, 20.289], [5.882, 4.696, 23.927], [9.211, 4.629, 15.153], [4.586, 6.445, 23.557], [5.837, 2.946, 21.972], [5.597, 9.859, 19.881], [1.582, 10.272, 17.185], [4.329, 9.824, 17.999], [3.44, 8.196, 23.979], [0.948, 7.671, 17.932], [0.633, 1.197, 23.922], [9.543, 9.874, 18.843], [6.335, 0.816, 15.791], [3.452, 6.308, 17.842], [0.911, 2.905, 19.731], [3.113, 9.947, 22.167], [8.362, 9.947, 22.17], [5.881, 8.196, 23.932], [1.479, 5.718, 15.849], [5.825, 7.443, 15.807], [3.657, 0.744, 15.82], [9.678, 8.968, 11.616], [9.364, 7.065, 19.71], [7.362, 3.004, 14.131], [9.569, 1.971, 10.866], [1.266, 2.242, 12.126], [7.451, 8.366, 11.735], [2.688, 2.214, 13.712], [7.221, 0.903, 13.982], [10.369, 5.393, 17.776], [3.356, 4.953, 11.707], [9.62, 2.329, 19.512], [0.208, 6.719, 16.721], [3.368, 4.411, 16.798], [10.313, 9.501, 13.895], [1.121, 9.87, 19.158], [6.976, 4.675, 20.344], [3.677, 8.075, 13.136], [4.713, 1.161, 19.678], [5.322, 9.322, 11.376], [5.513, 4.844, 16.543], [8.775, 7.642, 13.581], [3.153, 8.5, 15.926], [6.641, 2.342, 18.113], [8.676, 9.7, 15.387], [1.137, 2.795, 15.021]]}, "structure_after_r2SCAN": {"cell_angstrom": [10.5, 10.5, 29.0], "elements": "O O O Si O Si Si Si Si O O O Si O O Si O O Si O Si O O Si O Si O Si O Si O O O O O Si O O Si O Si O O O O O O Si O O O O O O O Si O Si Si Si Si O Si O O O O O Si O O O O Hf O Hf Hf O O O O O O O O O Hf Hf O O O Hf O Hf O O O O Hf O Hf O O O Hf O Hf Hf O O O O Hf Hf Hf O Hf Hf O Hf O O O Hf Hf Hf O O O Hf O Hf O O O O O O O O Hf O O O O O O O O O O O Pa Pa Pa O V O V Pa Pa Pa O O O O O O O O O O", "tags": "1010011110010111110000110000100011111101010100100001000111101011010101002212212212222111212111222221221121112122122111121111221212211121211112221111111111111111111111111111", "positions_angstrom": [[3.774, 3.13, 12.03], [8.64, 5.703, 7.297], [2.471, 9.888, 8.824], [5.654, 4.928, 6.487], [6.681, 10.021, 8.597], [6.155, 1.029, 8.849], [8.605, 5.374, 11.106], [0.288, 7.712, 11.178], [1.591, 4.776, 9.025], [6.353, 4.644, 7.934], [8.553, 8.902, 7.179], [9.903, 6.366, 11.023], [1.719, 0.686, 8.278], [9.542, 0.624, 13.407], [7.32, 6.304, 11.481], [8.498, 0.974, 10.335], [4.984, 1.035, 9.984], [7.686, 0.198, 11.542], [2.967, 1.622, 5.709], [2.766, 3.223, 5.398], [8.082, 9.222, 8.676], [2.188, 3.916, 7.767], [7.911, 7.963, 9.624], [0.646, 2.416, 10.692], [8.873, 7.211, 5.15], [7.969, 4.474, 8.144], [9.904, 9.843, 5.138], [2.728, 4.519, 6.352], [8.752, 4.442, 12.42], [0.227, 0.651, 5.679], [0.451, 7.987, 6.52], [4.494, 1.259, 5.216], [4.145, 5.758, 14.745], [9.09, 10.326, 9.347], [8.371, 4.594, 9.705], [2.455, 8.335, 9.128], [1.361, 1.529, 9.565], [3.496, 7.984, 10.312], [8.563, 2.838, 5.756], [5.403, 1.115, 12.786], [8.208, 5.837, 5.726], [7.378, 1.843, 9.534], [2.876, 1.287, 7.303], [3.978, 3.11, 14.948], [8.455, 3.114, 7.37], [5.592, 3.574, 5.622], [4.787, 5.624, 11.824], [9.53, 8.482, 5.966], [0.432, 0.506, 7.295], [6.58, 5.996, 5.679], [1.726, 0.815, 5.017], [2.84, 5.23, 9.95], [4.114, 5.325, 6.613], [0.811, 6.047, 8.306], [7.326, 1.817, 5.341], [3.882, 8.711, 11.693], [0.998, 8.062, 9.79], [4.915, 0.386, 11.451], [2.776, 9.864, 15.925], [1.43, 6.865, 7.054], [5.691, 5.803, 15.18], [1.761, 5.754, 5.903], [8.228, 4.373, 13.962], [0.647, 3.913, 10.032], [8.563, 4.352, 5.07], [1.287, 7.802, 12.459], [5.712, 1.647, 7.454], [3.372, 10.317, 11.79], [5.797, 2.002, 5.884], [6.855, 6.937, 17.906], [2.737, 7.598, 7.684], [9.898, 2.016, 5.375], [8.966, 2.727, 21.857], [10.44, 9.726, 23.242], [0.754, 7.658, 14.952], [10.442, 2.726, 23.242], [2.602, 7.976, 22.139], [7.539, 8.002, 20.109], [1.236, 4.474, 23.609], [3.716, 6.226, 21.854], [7.841, 1.221, 20.068], [6.436, 6.228, 21.66], [9.294, 0.978, 23.67], [4.043, 4.476, 23.668], [8.964, 6.23, 21.858], [9.171, 7.192, 16.538], [6.197, 2.754, 19.543], [4.676, 7.556, 17.36], [1.235, 7.977, 23.612], [4.367, 2.563, 17.739], [6.435, 9.727, 21.661], [2.496, 6.82, 14.065], [5.071, 4.457, 19.402], [1.361, 6.321, 19.357], [1.189, 2.726, 21.654], [6.484, 0.976, 23.617], [3.718, 2.727, 21.854], [9.295, 7.979, 23.671], [5.189, 2.725, 23.244], [2.456, 0.922, 19.958], [7.853, 0.978, 22.146], [4.042, 0.977, 23.667], [1.701, 3.166, 17.588], [7.351, 9.782, 18.155], [7.854, 4.477, 22.144], [7.055, 5.546, 14.312], [6.285, 5.964, 19.619], [5.319, 0.875, 17.216], [1.186, 9.725, 21.655], [9.543, 2.099, 16.816], [1.187, 6.227, 21.655], [9.296, 4.479, 23.669], [8.607, 8.041, 18.397], [7.851, 7.978, 22.147], [2.605, 4.475, 22.139], [6.911, 9.118, 13.6], [10.657, 3.507, 16.182], [7.842, 7.895, 15.072], [4.971, 7.652, 19.478], [5.186, 9.726, 23.245], [2.284, 5.301, 12.783], [1.838, 10.218, 14.597], [2.055, 4.498, 19.997], [8.676, 0.994, 18.26], [2.604, 0.977, 22.138], [10.44, 6.227, 23.242], [2.3, 8.026, 19.952], [6.484, 4.476, 23.614], [9.425, 4.613, 15.009], [5.187, 6.225, 23.244], [6.439, 2.726, 21.66], [5.954, 9.452, 19.617], [1.984, 10.124, 17.352], [4.805, 9.474, 17.775], [4.042, 7.976, 23.666], [1.229, 7.574, 17.536], [1.235, 0.977, 23.61], [9.808, 9.706, 18.159], [6.59, 0.603, 15.682], [3.302, 6.101, 17.847], [1.499, 2.591, 19.499], [3.714, 9.727, 21.854], [8.964, 9.728, 21.858], [6.483, 7.976, 23.619], [1.645, 5.45, 15.66], [5.901, 7.389, 15.591], [3.877, 0.535, 15.748], [9.789, 8.96, 11.585], [10.195, 7.468, 19.519], [7.533, 2.932, 14.136], [9.604, 1.981, 10.854], [1.351, 2.171, 12.118], [7.595, 8.327, 11.698], [2.865, 1.996, 13.638], [7.419, 0.834, 13.897], [10.651, 5.276, 17.688], [3.456, 4.797, 11.598], [10.487, 1.361, 19.289], [0.434, 6.579, 16.493], [3.57, 4.204, 16.76], [10.472, 9.362, 13.817], [1.139, 9.734, 19.235], [7.585, 4.424, 20.005], [3.83, 7.953, 13.066], [5.292, 0.853, 19.447], [5.439, 9.272, 11.342], [5.613, 4.953, 16.557], [8.898, 7.554, 13.495], [3.292, 8.308, 15.872], [6.976, 2.121, 17.813], [8.886, 9.548, 15.294], [1.35, 2.652, 14.856]]}, "run_times": ["melt and quench of 2 cells with the learned potential PET-MAD, 64 runs (172 atoms): 1,989 to 6,439 s each on 4 vCPUs (AMD EPYC, Intel Xeon).", "r²SCAN relaxation, 128 runs (172 atoms): 423 to 2,079 s each on 16 vCPUs (AMD EPYC, Intel Xeon).", "HSE06 single point, 4 runs (172 atoms): 623 to 1,666 s each on 16 vCPUs (AMD EPYC, Intel Xeon)."]}